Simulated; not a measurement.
{"formula": "InRhIrO6", "space_group": "P-31c", "property": "band gap", "method": {"name": "HSE06, without phonons or spin–orbit coupling", "program": "dft", "known_error": "In our tests HSE06 and r²SCAN disagreed on which magnets are half-metals, as on Co₂MnSi and Co₂FeSi, and we have no test of one spin's gap against measurement."}, "notes": ["HSE06 exaggerates a metal's splitting of the spins, and can make a half-metal of one that really has no such gap, or no moments.", "The calculation keeps the crystal's symmetry, so it could miss a gap that needs orbitals or charges to order, or atoms to pair.", "Spin–orbit coupling, which is left out, can open a gap in a partly filled 4d or 5d shell.", "The remaining notes are on the crystal's structure and ground state.", "Without a U, r²SCAN can turn an insulating oxide or halide with moments into a metal.", "The magnetic orders were compared without spin–orbit coupling, which is strong on Rh and Ir, and can change which is lowest.", "r²SCAN can give a metal moments that are too large, or that the real one lacks, and can choose the wrong order."], "caution": "The crystal's structure or ground state is in some doubt; see the notes after the results.", "structure": {"cell": {"a": 5.118, "c": 9.149}, "sites": [["In", "2b", 0, 0, 0], ["Rh", "2c", "1/3", "2/3", 0.25], ["Ir", "2d", "2/3", "1/3", 0.25], ["O", "12i", 0.0057, 0.3571, 0.6332]], "relaxed_in": "r²SCAN", "starting_structure": "a calculated one from the Alexandria database"}, "values": {"band_gap_eV": 0.0, "gap_of_one_spin_eV": 3.19}, "ground_state": {"method": "r²SCAN", "program": "dft", "energy_above_hull_meV_per_atom": 100, "band_gap_eV": 0.0, "band_gap_with_spin_orbit_eV": 0.0, "magnetic_order": "ferromagnetic", "kind_of_order_is_decided_in_this_method": false}, "notes_on_the_results": {"notes": ["The valence and conduction bands overlap, by at least 0.10 eV.", "It is a half-metal in HSE06: the majority spin has a gap of 3.19 eV, with the Fermi level about 0.8 eV above the gap's lower edge.", "In r²SCAN it is a half-metal too.", "The remaining notes are on the crystal's structure and ground state.", "The magnetic order is undecided, since the lowest states are too close to rank with confidence.", "The Rh and Ir ions lie on a symmetry axis and, by a rough count from the net moment, may have their d level partly filled, and no run started from a Jahn–Teller distortion that alternates from ion to ion. So r²SCAN could have missed a gap that needs such a distortion, or an order of the orbitals or charges."]}, "run_times": {"this_property": ["HSE06 single point with band energies, 2 runs (18 atoms, 75 k-points, bands at 12 k-points, spin-polarised): 2.2 to 3.3 min each on 16 vCPUs (Intel Xeon).", "PBEsol+U single point, 7 runs (18 atoms, 18 k-points, spin-polarised): 8 to 17 s each on 4 vCPUs (Intel Xeon), summing to 87 s.", "PBEsol+U search for the lowest filling of the orbitals (18 atoms, 18 k-points, spin-polarised, light settings): 70 s on 4 vCPUs (Intel Xeon).", "Together these used 98 vCPU-minutes."]}}